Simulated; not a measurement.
{"formula": "Na4NpS5", "space_group": "I4/m", "property": "electric field gradients and quadrupole couplings", "method": {"name": "r²SCAN", "program": "dft", "known_error": "In our tests on 74 crystals, none a known magnet or with a U, 83 quadrupole couplings lay typically 10% from the measured ones, but small ones can be far off, and in four salts with nearly degenerate d orbitals Fe's Mössbauer splittings were mostly 1.6 to 3 times too large."}, "notes": ["The gradients are for atoms at rest. Vzz is the tensor's principal value of largest size. A coupling is the size of eQVzz/h, for the isotope's tabulated quadrupole moment Q (Stone, IAEA, INDC(NDS)-0833, 2021). A site's number counts its element's sites in the structure's order.", "Spin–orbit coupling is left out, which can move the gradients at and beside Np. In our tests it moved some heavy elements' by next to nothing, and Bi's in Bi₂Se₃ by over half.", "The gradients are those of the magnetic state, whose order, uneven filling of the orbitals or slight distortion can give a site a gradient or an asymmetry that the structure's symmetry forbids. Where it makes a site's atoms differ, the largest is given. An NQR line leaves out the hyperfine field of that order, which would split it.", "The remaining notes are on the crystal's structure and ground state.", "A partly filled 5f shell has several states in r²SCAN, and a calculation can end in one that is up to 0.1 eV per atom above the lowest, with another gap and another ranking of the magnetic orders.", "The ground state's moments on neptunium are the spins alone, without the orbital moments that spin–orbit coupling brings. The real moments on neptunium, and their order, may be quite different, or they may vanish.", "r²SCAN puts the filled 5f levels of neptunium too high and the empty ones too low, so the real gap may be much wider than r²SCAN's.", "With spin–orbit coupling a gap in r²SCAN is usually too narrow, so it needn't be nearer the real one than the gap without.", "r²SCAN can choose the wrong magnetic order, or give one to a crystal that really has none."], "caution": "Some of these results are doubtful; see the notes after them.", "values": {"sites": {"Na": {"Vzz_1e21_V_per_m2": 0.81, "asymmetry": 0.01, "Vzz_axis": "at right angles to c", "isotope": "23Na", "quadrupole_coupling_size_MHz": 2.03, "highest_NQR_line_MHz": 1.01}, "Np": {"Vzz_1e21_V_per_m2": null}, "S1": {"Vzz_1e21_V_per_m2": 4.7, "asymmetry": 0.0, "isotope": "33S", "quadrupole_coupling_size_MHz": 7.89, "highest_NQR_line_MHz": 3.95}, "S2": {"Vzz_1e21_V_per_m2": 3.53, "asymmetry": 0.84, "isotope": "33S", "quadrupole_coupling_size_MHz": 5.93, "highest_NQR_line_MHz": 3.29}}}, "structure": {"cell": {"a": 8.967, "c": 5.512}, "sites": [["Na", "8h", 0.2004, 0.3989, 0], ["Np", "2a", 0, 0, 0], ["S", "2b", 0, 0, 0.5], ["S", "8h", 0.0825, 0.7329, 0]], "relaxed_in": "r²SCAN", "starting_structure": "a calculated one from the Alexandria database"}, "ground_state": {"method": "r²SCAN", "program": "dft", "energy_above_hull_meV_per_atom": 73, "magnetic_order": "antiferromagnetic"}, "notes_on_the_results": {"notes": ["In 10²¹ V/m², Vzz comes out as +27.9 (asymmetry 0.01) at Np. That isn't given as a value, since the f shell may be partly filled, and this calculation can't be relied on for which of its orbitals are filled.", "Among the atoms of Na, Vzz lies along 2 different directions.", "Where the asymmetry is near 1, Vzz's sign and axis say little."]}, "run_times": {"this_property": ["r²SCAN single point with electric field gradients (20 atoms, 128 k-points, spin-polarised): 57 s on 16 vCPUs (Intel Xeon)."]}}